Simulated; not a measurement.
{"formula": "Ag2TeS3", "space_group": "Cc", "property": "point defect", "of": {"defect": "Sb on Te's site"}, "method": {"name": "HSE06 supercell at one k-point, with the atoms held where r²SCAN left them after a search in PBEsol, and corrected for its size", "program": "VASP 6.6.1, with our DFT code for the band gap and the permittivities, and pydefect 0.10.1 for the correction"}, "notes": ["Charges from +3 to −1 were calculated, in a supercell of 48 atoms whose images lie 11.4 Å apart. There, at one mean-value k-point, away from Γ, VASP relaxed 15 defect structures with PBEsol, and then, with r²SCAN, the best at each charge that the defect held. A relaxation stops, often at its first step in the second functional, once it is predicted to gain under 4 meV more in the first or 8 meV in the second, and that gain is counted. One that runs out of steps may have up to 50 meV left. The size correction (after Kumagai and Oba) uses a static permittivity of 10.0 to 14.6 by axis.", "Only the nearest neighbours are listed, so longer bonds may be left out.", "The remaining notes are on the crystal's structure and ground state.", "r²SCAN puts Cu's and Ag's filled d levels too high, so such a compound's gap is typically 0.6 to 1.1 eV too narrow, and can close."], "caution": "Some of these results are doubtful; see the notes after them.", "values": {"host_band_gap_eV": 2.27, "stable_charges": [1, -1], "transition_levels": [{"charges": "+1/-1", "above_valence_band_eV": 0.45, "below_conduction_band_eV": 1.82}]}, "structure": {"cell": {"a": 6.832, "b": 11.562, "c": 7.987, "beta": 115.79}, "sites": [["Ag", "4a", 0, 0.0499, 0], ["Ag", "4a", 0.004, 0.2808, 0.455], ["Te", "4a", 0.0149, 0.3954, 0.9857], ["S", "4a", 0.2308, 0.2287, 0.1007], ["S", "4a", 0.2598, 0.4601, 0.6801], ["S", "4a", 0.281, 0.128, 0.6375]], "relaxed_in": "r²SCAN", "starting_structure": "a measured one from the Crystallography Open Database"}, "ground_state": {"method": "r²SCAN", "program": "our DFT code", "energy_above_hull_meV_per_atom": 0, "magnetic_order": "none"}, "notes_on_the_results": {"notes": ["VASP then ran HSE06 on four of the defect's structures and on the perfect cell, with the atoms held. Those are the states that were stable in r²SCAN or might become so, and the hybrid hasn't tested any other charge. The valence-band top is the perfect cell's highest level, moved by r²SCAN's step from its k-point to the true top, and the gap of 2.3 eV is HSE06's by our DFT code. These values leave out spin–orbit coupling, which narrows the ground state's gap by 0.04 eV.", "As the Fermi level rises through the gap, the defect's charge goes from +1 to −1. (+1/−1) lies 0.45 eV above the valence-band top and 1.82 eV below the conduction-band bottom. It takes more than one electron at once (negative U), and there the charge 0 lies 0.18 eV higher.", "Counting from the valence-band top, the study from r²SCAN's energies, in the same gap, has (+1/−1) at 0.40 eV.", "At a charge of −1, it has 3 S at 2.43 to 2.48 Å, where Te had 3 S at 2.36 to 2.40 Å. At a charge of +1, it has 4 S at 2.41 to 2.93 Å, where Te had 3 S at 2.36 to 2.40 Å, and lies 0.5 Å off the site, and 2 S atoms have moved 0.8 to 1.0 Å off their sites, and two S have formed a bond of 2.12 Å.", "At a charge of 0, HSE06 leaves a force of 0.9 eV/Å, net of any in the perfect cell, on an atom of a localised state that misses being stable by 0.18 eV, so that state might gain up to some tenths of an eV by relaxing."], "on_the_method": {"known_error": "Twenty donors' levels were 0.13 eV from measured ones on average, but the eight deeper than 0.1 eV were 0.3 off and the worst 1.2."}}, "run_times": {"this_property": ["Our DFT code, r²SCAN single point (12 atoms, 36 k-points): 12 s on 4 vCPUs (Intel Xeon).", "Our DFT code, HSE06 single point with band energies (12 atoms, 36 k-points, bands at 3 k-points): 1.9 min on 16 vCPUs (Intel Xeon).", "Our DFT code, r²SCAN single point with band energies (12 atoms, 84 k-points, bands at 4 k-points): 25 s on 4 vCPUs (Intel Xeon).", "Our DFT code, r²SCAN DFPT Γ-point phonons, permittivity and Born charges with their ground state (12 atoms, 63 k-points, further k-points of its own for the field's response): 84 s on 16 vCPUs (AMD EPYC).", "pydefect, finite-size charge corrections, 19 runs: 2 to 3 s each on 4 vCPUs, summing to 50 s.", "Its runs, timed or not, include those on the perfect crystal, and the semilocal search for the defect's structures."]}}